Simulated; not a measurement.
{"material": "amorphous SiO₂/largely crystalline HfO₂ with an oxide layer of 50% Eu and 50% Nb", "family": "dipole layers between amorphous silica and largely crystalline hafnia", "design": {"dopant": "Eu", "codopant": "Nb", "share": 50}, "added_cations_1e14_per_cm2": {"Eu": 3.63, "Nb": 3.63}, "method": "Learned potentials made this structure. NEP89 quenched the two films, and PET-MAD relaxed them, and then, with every mass set to 25 u, melted the middle of the stack at 5000 K, held it at 3200 K for 4.5 ps, cooled it to 1400 K in 9 ps and then to 100 K, and relaxed it. r²SCAN in VASP at 420 eV (PAW, Γ point, dipole correction) then relaxed it for up to 12 steps, towards 0.12 eV/Å. Atoms tagged 0 stayed where the potentials put them, and those tagged 2 moved as one body. A threshold shift is the vacuum step of a blank, which is the same stack with a layer of HfO₂, less this stack's. The learned potential is poor for open 4f shells, so it melted Y in place of Eu, and only the DFT relaxation tells the two apart. There Eu is trivalent, with its 4f electrons held in the core, so their levels are left out of the gap. Our DFT code has no PAW file of Eu, Gd or Yb with 4f in the core, so VASP calculated these cells. The undoped ones are our DFT code's.", "check_against_measurements": "This method missed its check: for six elements, differences between mean shifts were 0.32 V off, where 0.25 was allowed and predicting no change gives 0.44. That supports a large change's direction, and not its size. The other quantities are unchecked. No measured shift was compared for Eu. No measured shift was compared for Nb.", "limits": "There is no silicon channel, gate metal or fixed charge, and the layer was put at the interface by hand. The potentials have no explicit long-range electrostatics. PET-MAD's energies favour large dipoles more than r²SCAN's do, so it probably exaggerates differences between layers. The slab's free faces can set its gap. The melt's height is fixed by an assumed volume for each oxide, which the added thickness mostly repeats.", "note": "This is one small glass. Its step scatters from glass to glass by 0.6 to 1.2 V, depending on the layer, so only the mean of many is a prediction. A state's shares are of its weight inside VASP's PAW spheres, and another division would give other shares.", "zero_of_the_shifts": "The blank only adds HfO₂ to HfO₂, which should shift nothing, yet its vacuum step lies 0.26 ± 0.05 V from that of the stack with no layer, for an unknown cause. So the zero of these shifts is unsure by about that much, and those from the blank were mostly more negative than the measured ones. This layer's mean shift is negative from the blank and positive from the stack with no layer, so the calculation doesn't show which way it moves a threshold.", "threshold_shift_of_all_cells_V": {"mean": -0.213, "standard_error": 0.067, "cells": 127, "mean_from_the_stack_with_no_layer": 0.052}, "r2SCAN": {"vacuum_step_hafnia_less_silica_eV": -1.776, "slab_gap_eV": 2.985, "highest_filled_state_shares": {"Si": 0.0, "O": 0.81, "Hf": 0.02, "Nb": 0.0, "Eu": 0.16}, "lowest_empty_state_shares": {"Si": 0.0, "O": 0.12, "Hf": 0.06, "Nb": 0.8, "Eu": 0.02}, "threshold_shift_V": -0.019, "largest_force_left_eV_per_angstrom": 0.276, "dopants": {"Eu": {"effective_coordination_number": 4.96, "oxygen_bond_angstrom": 2.298, "share_of_its_oxygens_on_Si": 0.41, "share_of_its_oxygens_on_Hf": 0.41}, "Nb": {"effective_coordination_number": 4.71, "oxygen_bond_angstrom": 1.945, "share_of_its_oxygens_on_Si": 0.06, "share_of_its_oxygens_on_Hf": 0.62}}, "Si_O_Si_bridges": 45, "oxygens_on_one_Si": 6, "O_O_bonds": 0}, "structure_from_the_learned_potentials": {"cell_angstrom": [10.5, 10.5, 30.0], "elements": "Si O O Si O O Si O O O O O O O O O O O Si Si O Si O O O O Si Si O O Si O O Si Si O Si O Si Si O O O O Si Si O O O O O O O Si Si O O O Si Si Si O O Si O O O Si O O O Si O O O O Hf O O O O Hf O O O O Hf O O O O O O Hf O Hf O O Hf O O O O Hf Hf Hf Hf Hf O Hf Hf Hf Hf O Hf Hf Hf O Hf O O O O Hf O Hf O O O O O O O O O O Hf O O Hf O Hf O O O O O O O Nb Eu O Nb Nb O O Eu O O O Nb Eu O O O Eu O O", "tags": "001001101000110110010000100110111011001001111000011011011100100101110101111211211112112222121222212212221121211121221122111221112212122211222112111111111111111111111111", "positions_angstrom": [[9.808, 4.388, 6.267], [6.827, 3.411, 8.061], [0.768, 6.488, 12.555], [0.954, 9.727, 6.714], [6.502, 7.398, 5.718], [4.522, 6.634, 10.433], [2.912, 4.44, 9.393], [2.878, 5.903, 8.623], [8.161, 7.935, 9.982], [0.759, 0.532, 5.728], [5.803, 4.938, 6.27], [9.678, 7.114, 7.722], [6.422, 6.474, 12.22], [6.335, 1.193, 12.641], [9.866, 4.404, 7.882], [3.502, 8.619, 9.344], [2.453, 3.96, 13.617], [4.779, 7.23, 7.555], [6.358, 0.833, 6.702], [9.154, 3.256, 11.904], [8.28, 4.0, 5.872], [10.03, 7.358, 6.159], [0.396, 3.266, 5.774], [7.738, 0.859, 7.601], [6.529, 4.786, 10.183], [0.888, 8.255, 6.033], [6.811, 3.658, 6.464], [8.915, 9.195, 10.712], [4.796, 10.388, 11.048], [4.859, 0.7, 7.418], [0.04, 4.396, 9.334], [3.915, 7.252, 13.125], [7.649, 3.997, 12.321], [3.263, 0.778, 7.853], [5.866, 3.533, 9.353], [2.875, 4.448, 11.007], [3.914, 7.117, 8.898], [10.159, 9.804, 7.736], [7.86, 0.662, 12.666], [6.037, 6.415, 6.913], [4.265, 3.652, 8.88], [10.169, 3.724, 12.975], [5.932, 2.195, 10.255], [1.498, 3.739, 9.046], [4.772, 6.399, 12.041], [0.844, 1.93, 6.579], [7.196, 6.24, 8.072], [6.655, 10.052, 5.721], [10.175, 5.834, 5.592], [4.024, 2.303, 12.107], [0.276, 5.9, 9.951], [2.39, 1.992, 7.142], [2.364, 9.543, 11.584], [5.213, 1.39, 11.482], [7.415, 8.677, 6.115], [10.243, 8.343, 11.178], [9.558, 3.586, 10.347], [3.063, 0.716, 9.457], [9.21, 0.554, 8.248], [8.287, 7.394, 8.49], [3.425, 3.798, 12.402], [6.299, 2.237, 5.858], [8.869, 8.301, 5.471], [3.364, 9.881, 10.401], [10.222, 1.77, 7.779], [8.81, 6.038, 11.5], [8.815, 1.69, 11.897], [7.346, 5.384, 11.453], [7.6, 8.695, 7.758], [9.049, 0.029, 9.784], [2.43, 9.941, 7.382], [10.297, 6.674, 11.302], [7.982, 1.45, 19.774], [9.584, 5.704, 17.35], [6.307, 9.601, 21.059], [6.328, 8.904, 24.518], [4.732, 8.306, 20.606], [5.812, 8.891, 16.341], [2.83, 8.906, 24.52], [9.833, 9.79, 20.712], [9.899, 4.084, 20.844], [8.807, 3.85, 16.87], [6.586, 7.16, 20.365], [4.574, 6.501, 22.515], [5.489, 1.15, 17.338], [4.685, 3.38, 15.166], [4.573, 2.503, 24.092], [9.826, 6.465, 24.476], [1.076, 9.226, 22.706], [2.826, 3.652, 24.529], [2.744, 4.164, 20.75], [6.324, 1.21, 24.462], [9.394, 8.204, 16.653], [2.827, 10.341, 22.986], [1.069, 1.255, 22.506], [6.328, 10.341, 22.989], [4.572, 1.25, 22.506], [2.763, 8.941, 15.4], [9.828, 10.345, 22.992], [9.828, 8.908, 24.524], [0.85, 1.453, 19.406], [4.577, 9.224, 22.7], [8.077, 1.254, 22.51], [4.578, 7.757, 24.096], [0.977, 2.149, 17.342], [9.367, 0.394, 18.704], [1.074, 2.503, 24.096], [1.191, 3.017, 20.61], [6.321, 3.652, 24.519], [0.976, 8.367, 20.275], [10.115, 5.55, 19.209], [7.992, 3.188, 20.591], [8.079, 7.757, 24.097], [8.107, 4.425, 18.968], [6.325, 5.092, 22.995], [2.825, 5.092, 23.002], [8.027, 8.512, 20.654], [9.464, 2.327, 17.956], [1.077, 7.759, 24.101], [9.824, 1.212, 24.467], [0.24, 0.316, 16.912], [0.165, 9.456, 14.644], [0.146, 3.394, 15.996], [9.826, 5.095, 23.003], [8.08, 6.503, 22.514], [1.055, 8.556, 16.377], [2.996, 2.522, 17.225], [6.406, 4.381, 20.861], [8.077, 3.977, 22.709], [8.081, 9.226, 22.704], [2.818, 8.961, 20.874], [2.827, 6.464, 24.472], [6.23, 6.33, 15.203], [2.822, 1.21, 24.457], [1.076, 3.978, 22.714], [6.33, 6.461, 24.467], [6.204, 5.584, 19.184], [1.003, 8.858, 18.445], [4.572, 3.974, 22.704], [8.075, 2.506, 24.096], [9.824, 3.654, 24.528], [2.948, 5.304, 18.758], [1.095, 6.943, 15.24], [1.072, 6.506, 22.518], [1.43, 6.459, 19.561], [9.575, 7.175, 20.233], [7.918, 8.362, 14.73], [8.568, 5.23, 15.132], [3.167, 6.222, 17.071], [4.832, 2.878, 16.881], [1.8, 8.358, 13.282], [8.074, 9.697, 11.991], [8.004, 6.845, 16.028], [6.243, 9.949, 17.702], [4.854, 4.271, 18.262], [1.089, 4.022, 18.741], [4.264, 7.37, 15.57], [4.746, 4.802, 12.615], [4.966, 9.246, 18.876], [6.919, 3.439, 16.392], [8.953, 9.775, 15.39], [0.716, 4.928, 14.358], [8.289, 0.623, 14.213], [7.059, 6.574, 17.642], [4.327, 6.472, 19.655], [6.484, 4.384, 14.362], [7.853, 9.351, 18.884], [8.092, 0.156, 16.93]]}, "structure_after_r2SCAN": {"cell_angstrom": [10.5, 10.5, 30.0], "elements": "Si O O Si O O Si O O O O O O O O O O O Si Si O Si O O O O Si Si O O Si O O Si Si O Si O Si Si O O O O Si Si O O O O O O O Si Si O O O Si Si Si O O Si O O O Si O O O Si O O O O Hf O O O O Hf O O O O Hf O O O O O O Hf O Hf O O Hf O O O O Hf Hf Hf Hf Hf O Hf Hf Hf Hf O Hf Hf Hf O Hf O O O O Hf O Hf O O O O O O O O O O Hf O O Hf O Hf O O O O O O O Nb Eu O Nb Nb O O Eu O O O Nb Eu O O O Eu O O", "tags": "001001101000110110010000100110111011001001111000011011011100100101110101111211211112112222121222212212221121211121221122111221112212122211222112111111111111111111111111", "positions_angstrom": [[9.808, 4.388, 6.267], [6.827, 3.411, 8.061], [0.78, 6.426, 12.582], [0.954, 9.727, 6.714], [6.502, 7.398, 5.718], [4.549, 6.589, 10.393], [2.916, 4.437, 9.386], [2.878, 5.903, 8.623], [8.175, 7.926, 9.98], [0.759, 0.532, 5.728], [5.803, 4.938, 6.27], [9.678, 7.114, 7.722], [6.505, 6.46, 12.124], [6.442, 1.22, 12.621], [9.866, 4.404, 7.882], [3.525, 8.617, 9.349], [2.682, 3.915, 13.67], [4.779, 7.23, 7.555], [6.358, 0.833, 6.702], [9.286, 3.192, 11.849], [8.28, 4.0, 5.872], [10.03, 7.358, 6.159], [0.396, 3.266, 5.774], [7.738, 0.859, 7.601], [6.56, 4.735, 10.183], [0.888, 8.255, 6.033], [6.811, 3.658, 6.464], [8.974, 9.159, 10.683], [4.899, 10.344, 11.01], [4.859, 0.7, 7.418], [0.078, 4.343, 9.307], [4.001, 7.085, 13.071], [7.786, 3.921, 12.251], [3.263, 0.778, 7.853], [5.869, 3.515, 9.344], [2.874, 4.405, 11.011], [3.914, 7.117, 8.898], [10.159, 9.804, 7.736], [7.945, 0.582, 12.692], [6.037, 6.415, 6.913], [4.265, 3.652, 8.88], [10.382, 3.71, 12.815], [5.972, 2.159, 10.217], [1.534, 3.698, 9.01], [4.889, 6.295, 11.971], [0.844, 1.93, 6.579], [7.196, 6.24, 8.072], [6.655, 10.052, 5.721], [10.175, 5.834, 5.592], [4.08, 2.228, 12.064], [0.356, 5.824, 9.958], [2.39, 1.992, 7.142], [2.446, 9.579, 11.567], [5.294, 1.348, 11.448], [7.415, 8.677, 6.115], [10.298, 8.282, 11.129], [9.609, 3.47, 10.278], [3.115, 0.728, 9.46], [9.21, 0.554, 8.248], [8.287, 7.394, 8.49], [3.516, 3.736, 12.352], [6.299, 2.237, 5.858], [8.869, 8.301, 5.471], [3.436, 9.893, 10.379], [10.222, 1.77, 7.779], [8.869, 5.98, 11.422], [8.954, 1.63, 12.029], [7.415, 5.325, 11.426], [7.6, 8.695, 7.758], [9.072, 0.022, 9.789], [2.43, 9.941, 7.382], [10.354, 6.608, 11.294], [8.382, 0.596, 19.652], [10.158, 4.931, 17.32], [6.681, 8.686, 20.921], [6.713, 7.646, 24.424], [5.088, 7.425, 20.45], [6.362, 8.027, 16.315], [3.215, 7.649, 24.426], [10.19, 8.865, 20.737], [10.299, 3.192, 20.763], [9.058, 3.295, 16.803], [6.976, 6.288, 20.288], [4.959, 5.244, 22.421], [5.791, 0.344, 17.251], [4.894, 2.494, 15.051], [4.958, 1.246, 23.998], [10.211, 5.207, 24.382], [1.461, 7.968, 22.612], [3.211, 2.394, 24.435], [3.114, 3.292, 20.692], [6.709, -0.047, 24.368], [9.459, 7.534, 16.285], [3.212, 9.083, 22.892], [1.454, -0.002, 22.413], [6.713, 9.084, 22.896], [4.957, -0.007, 22.412], [2.984, 8.706, 15.682], [10.213, 9.088, 22.898], [10.213, 7.651, 24.43], [1.065, 0.68, 19.275], [4.962, 7.966, 22.606], [8.462, -0.003, 22.416], [4.963, 6.5, 24.002], [1.239, 1.639, 17.203], [9.811, -0.339, 18.531], [1.459, 1.246, 24.002], [1.574, 2.136, 20.518], [6.706, 2.394, 24.425], [1.29, 7.588, 20.144], [10.552, 4.752, 19.165], [8.414, 2.346, 20.401], [8.464, 6.5, 24.003], [8.496, 3.735, 18.902], [6.71, 3.834, 22.901], [3.21, 3.835, 22.908], [8.415, 7.67, 20.494], [9.744, 1.716, 17.836], [1.462, 6.502, 24.007], [10.209, -0.045, 24.373], [0.619, -0.213, 16.798], [0.278, 9.039, 14.511], [0.36, 2.816, 15.852], [10.211, 3.837, 22.909], [8.465, 5.246, 22.42], [1.205, 8.273, 16.311], [3.27, 1.911, 17.234], [6.786, 3.422, 20.746], [8.462, 2.72, 22.615], [8.466, 7.969, 22.61], [3.172, 8.158, 20.739], [3.212, 5.207, 24.379], [6.182, 5.721, 14.988], [3.207, -0.048, 24.363], [1.461, 2.721, 22.62], [6.715, 5.204, 24.373], [6.567, 4.724, 19.136], [0.92, 8.313, 18.379], [4.957, 2.717, 22.61], [8.46, 1.248, 24.002], [10.209, 2.397, 24.435], [3.325, 4.426, 18.648], [1.661, 6.654, 15.202], [1.457, 5.248, 22.425], [1.835, 5.767, 19.36], [9.985, 6.357, 20.2], [7.969, 7.85, 14.288], [8.663, 4.73, 15.117], [3.424, 5.18, 16.906], [5.152, 2.092, 16.805], [1.971, 8.223, 13.166], [8.133, 9.645, 11.971], [7.872, 6.358, 15.802], [6.64, 9.178, 17.698], [5.204, 3.444, 18.272], [1.465, 3.233, 18.722], [4.112, 6.741, 15.492], [4.881, 4.677, 12.487], [5.278, 8.425, 18.765], [7.127, 2.829, 16.364], [8.963, 9.198, 15.077], [0.834, 4.678, 14.492], [8.299, 0.359, 14.244], [7.335, 5.697, 17.51], [4.694, 5.664, 19.487], [6.575, 3.701, 14.258], [8.279, 8.572, 18.752], [8.44, -0.529, 16.812]]}, "run_times": ["melt and quench of 2 cells with the learned potential PET-MAD, 64 runs (168 atoms): 2,501 to 6,194 s each on 4 vCPUs (AMD EPYC, Intel Xeon).", "r²SCAN relaxation in VASP, 128 runs (168 atoms): 1,434 to 18,487 s each on 16 vCPUs (AMD EPYC, Intel Xeon).", "HSE06 single point in VASP, 4 runs (168 atoms): 1,682 to 2,807 s each on 16 vCPUs (AMD EPYC, Intel Xeon)."]}